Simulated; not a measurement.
{"property": "binding of a point defect to a dislocation", "host": "SiC", "host_structure": "zinc-blende", "dislocation": "30° Shockley partial", "burgers_vector": "1/6⟨112⟩, 1.78 Å long", "line": "⟨110⟩", "glide_plane": "{111}", "core": "C core", "form": "glide set, with its core atoms paired along the line", "defect": "Al in place of Si", "series": ["Substitutes for Si, and its vacancy, at the 30° Shockley partial (C core) in 3C-SiC, by defect", "Al in place of Si at the dislocations of 3C-SiC, by dislocation"], "definition": "The defect's energy in the perfect crystal less that at its best place found at the core, each over the same cell without it, so that a positive value means attraction. The defect is defined by the atoms added and removed, and may take any shape. The main value has the Fermi level at the middle of each method's own gap, and on each side the charge that HSE06 makes stable there, among those found. The cores' own bands keep their filling.", "cell": "A periodic cell of 576 atoms, 12.3 Å long along the line, has two straight dislocations of opposite sign, joined by a ribbon of intrinsic stacking fault. Each lies 15 Å from the nearest other, and the cell was strained to cancel its mean stress, except along the line. The two cores are chemically unlike. One dislocation takes the defect.", "method": "Plane-wave PAW DFT in our DFT code, at 0 K, with no vibrations or spin–orbit coupling. Every run has a cutoff of 330 eV (the middle of its fade, and below the program's default for many elements) and Gaussian smearing of 0.01 eV. r²SCAN relaxed the structures, at its own lattice. The values in HSE06 and a dielectric-dependent r²SCAN hybrid (15.3% exact exchange, which is 1/ε∞ in r²SCAN) are single points on those. Each supercell's energy follows our DFT code's search for lower electronic states, magnetic ones included. The reference is a perfect supercell of 576 atoms with the same length along the line. Forces are under 0.02 eV/Å, at the k-point (¼, ¼, ¼). Charged cells have Kumagai and Oba's correction, with r²SCAN's static permittivity (a mean of 9.8), and the two cells are aligned by the potential at the atoms farthest from the cores. A charge counts only where our own test finds its carriers bound to the defect, and not spread through the cell or along a core. A carrier that only a hybrid's own relaxation would trap is missed.", "search": "At the core the learned potential PET-MAD made 67 relaxations, from unlike sites and from random leaps. At each charge of the main search another learned potential relaxed 47 starts. DFT relaxed 14 structures: the lowest of those and some sites picked for their strain or bonding, and at other charges its own lowest and some with a bond opened. The perfect crystal was searched likewise, with 3 in DFT.", "known_errors": "This kind of calculation missed its small check against measurements. In Si, r²SCAN binds neutral O 44% and neutral B 90% more strongly than measured, and neutral Au 53% more weakly, though measurements average over sites. A weaker check of sites, mostly against images of nitride alloys, passed with 9 of 10: in eight cases in GaN, AlN and diamond (four from one experiment) r²SCAN puts the solute on the observed side of the core, as its size alone would, and in GaN it picks the dislocation that gathers more Al, but not the one that gathers more Mg. Binding energies in other hosts, and the charge levels, are unchecked. In 15 repeats, a cell with 1.8 times the atoms changed r²SCAN's binding by 0.025 eV (3%) on average, and by up to 0.08 eV (20%) for a charged dopant in GaAs. In 5, a longer line changed it by 0.016 eV (1%) on average. In 29 random cases, two searches from different seeds, one twice as wide and neither with exchanges of atoms, gave main values within 0.05 eV in 25. For a vacancy and an interstitial in SiC they differed by 0.6 and 0.7 eV (19 and 66%). In 6 cases the energy at some charge differed by over 0.1 eV, so the other charges and the levels are less sure. On 67 bindings in 14 semiconductors, r²SCAN in VASP differed by 0.024 eV (2%) on average, and at most by 0.18 eV (43%), for Cu in InP. That leaves out five in which VASP ended in another spin state, and those in which it gave no value. In 58 tests of r²SCAN, PBEsol and RPBE on small cells, these settings gave forces within 0.5% of those at 600 eV with the default cores.", "charge": {"at_the_core": -1, "in_the_perfect_crystal": -1}, "binding_energy_eV": {"r²SCAN": 0.41, "HSE06": 0.42, "dielectric-dependent r²SCAN hybrid": 0.43}, "agreement": "All find attraction. They span 0.02 eV, or 5% of their mean size.", "by_charge": {"+1": {"r²SCAN at the core": "changes the other dislocation's bonds, probably by passing carriers to it", "r²SCAN in the perfect crystal": "leaves holes in a band"}, "0": {"r²SCAN at the core": "changes the other dislocation's bonds, probably by passing carriers to it", "r²SCAN in the perfect crystal": "leaves holes in a band"}, "−1": {"r²SCAN at the core": "4 C at 1.95–2.07 Å, 0.0 μB", "r²SCAN in the perfect crystal": "4 C at 1.97–1.98 Å, 0.0 μB", "binding_eV": {"r²SCAN": 0.41, "HSE06": 0.42}}}, "charge_levels": {"about": "Transitions between the charges that count, in eV above the perfect crystal's valence edge, so with no shallow, hydrogen-like ones. HSE06 has only the charges that r²SCAN makes stable in or near its gap, at the core or in the crystal. The core's are given only within the window in which the clean core stays neutral, as judged by the clean array's bands and by opening a bond to trap two carriers.", "r²SCAN": {"crystal's_gap": 1.72, "in_the_perfect_crystal": "none found", "window": [0.49, 1.72], "at_the_core": "none found", "binding_eV_with_the_Fermi_level_at_the_window's_ends": [0.41, 0.41]}, "HSE06": {"crystal's_gap": 2.23, "in_the_perfect_crystal": "none found", "window": [0.53, 2.23], "at_the_core": "none found", "binding_eV_with_the_Fermi_level_at_the_window's_ends": [0.42, 0.42]}}, "by_place": {"about": "r²SCAN's binding at each unlike place that it relaxed, with the charge −1 there and in the perfect crystal.", "columns": ["x from the core's middle (Å)", "y", "the clean site's volume (% over the crystal's)", "nearest atoms", "binding (eV)"], "rows": [[0.3, 2.7, 6.4, "4 C at 1.95–2.07 Å", 0.41], [-1.7, 0.2, 10.6, "4 C at 2.00–2.03 Å", 0.4], [1.4, 0.2, 10.7, "4 C at 2.00–2.05 Å", 0.37], [-6.4, -7.3, 0.1, "4 C at 1.97–1.98 Å", 0.03, "between the dislocations"], [1.5, 0.3, -0.3, "4 C at 1.92–2.00 Å", -0.19], [0.7, -4.9, -3.4, "4 C at 1.91–1.97 Å", -0.31]]}, "structures_in_r²SCAN": {"about": "Of the main states. Atoms are given in Å from the guest, with z along the line, and at the core y normal to {111}. The crystal's nearest neighbours are 1.89 Å apart. A Löwdin charge depends on its basis, and suits only a comparison of the two places.", "clean_core": {"period_ang": 6.16, "in_6.16_ang_of_line": {"rings_of_3_4_5_or_7_atoms": {"5": 3}, "atoms_without_their_four_usual_neighbours": {"C bonded to 1 C and 3 Si": 2}}, "shortest_and_longest_bonds_ang": {"Si–C": [1.81, 1.98], "C–C": [1.74, 1.74]}, "least_and_greatest_bond_angle_deg": [89, 128]}, "at_the_core": {"ang_from_the_core's_middle": 2.7, "side": "away from the extra half-plane (stretched)", "clean_site's_Voronoi_volume_percent_over_the_crystal's": 6.4, "clean_site's_neighbours": {"C": 4}, "electron's_potential_energy_at_the_clean_site_over_the_far_atoms'_eV": -0.27, "nearest_atoms": "4 C at 1.95–2.07 Å", "ang_off_its_site": 0.03, "host_atoms_that_moved_over_0.3_bonds": 0, "Lowdin_charge_e": 0.81, "moment_added_to_the_cell_muB": 0.0, "charge_correction_eV": 0.09, "atoms": ["Al 0.00 0.00 0.00", "C 1.01 -0.62 -1.55", "C 0.01 2.02 -0.05", "C -1.92 -0.61 -0.33", "C 1.00 -0.64 1.69", "Si 1.19 -2.45 -1.24", "Si -2.74 0.06 1.22", "Si 0.01 0.01 3.07", "Si 0.01 0.01 -3.08", "Si 2.74 0.06 -1.43", "Si -0.89 2.59 1.45", "Si 1.78 2.59 0.03", "Si -0.89 2.59 -1.60", "Si 2.75 0.05 1.68", "Si -2.03 -2.45 -0.70", "Si -2.76 0.08 -1.83", "C -1.85 -0.56 2.79"]}, "in_the_perfect_crystal": {"nearest_atoms": "4 C at 1.97–1.98 Å", "ang_off_its_site": 0.0, "host_atoms_that_moved_over_0.3_bonds": 0, "Lowdin_charge_e": 0.82, "moment_added_to_the_cell_muB": 0.0, "charge_correction_eV": 0.1, "atoms": ["Al 0.00 0.00 0.00", "C 0.93 -0.66 1.61", "C 0.93 -0.66 -1.61", "C 0.00 1.98 0.00", "C -1.86 -0.66 0.00", "Si 0.01 -0.01 3.08", "Si 0.01 -0.01 -3.08", "Si -1.79 -2.50 0.00", "Si 1.76 2.52 0.00", "Si -0.88 2.52 1.53", "Si -2.67 -0.01 1.53", "Si 0.90 -2.50 -1.55", "Si 2.66 -0.01 -1.55", "Si -2.67 -0.01 -1.53", "Si 0.90 -2.50 1.55", "Si -0.88 2.52 -1.53", "Si 2.66 -0.01 1.55"]}}, "run_times": ["r²SCAN relaxation of the host alone in the dipole's cell, with a search for lower electronic states, in our DFT code (576 atoms): 290 s on 16 vCPUs (AMD EPYC).", "a search of a defect's sites and shapes, with the learned potential PET-MAD, 2 runs (576 atoms): 168 to 490 s each on 16 vCPUs (AMD EPYC, Intel Xeon).", "r²SCAN relaxation of the defect in the dipole's cell, with a search for lower electronic states, in our DFT code, 14 runs (576 atoms): 18 to 64 s each on one H100.", "relaxations with a learned potential, and not DFT, 6 runs (576 atoms): 5 to 10 s each on one shared H100.", "HSE06 single point of the defect in the dipole's cell, with a search for lower electronic states, in our DFT code (576 atoms): 30 s on one H100.", "HSE06 single point of the host alone in the dipole's cell, with a search for lower electronic states, in our DFT code (576 atoms): 27 s on one H200.", "r²SCAN relaxation of carriers that the clean core traps, in the dipole's cell, with a search for lower electronic states, in our DFT code, 2 runs (576 atoms): 24 to 25 s each on one H100.", "HSE06 single point of carriers that the clean core traps, in the dipole's cell, with a search for lower electronic states, in our DFT code (576 atoms): 36 s on one H100.", "dielectric-dependent r²SCAN hybrid single point of the defect in the dipole's cell, with a search for lower electronic states, in our DFT code (576 atoms): 42 s on one H100.", "dielectric-dependent r²SCAN hybrid single point of the host alone in the dipole's cell, with a search for lower electronic states, in our DFT code (576 atoms): 38 s on one H200.", "r²SCAN relaxation of the host alone in the perfect supercell, with a search for lower electronic states, in our DFT code (576 atoms): 245 s on 16 vCPUs (AMD EPYC).", "r²SCAN relaxation of the defect in the perfect supercell, with a search for lower electronic states, in our DFT code, 3 runs (576 atoms): 292 to 1,151 s each on 16 vCPUs (AMD EPYC).", "HSE06 single point of the defect in the perfect supercell, with a search for lower electronic states, in our DFT code (576 atoms): 38 s on one H200.", "HSE06 single point of the host alone in the perfect supercell, with a search for lower electronic states, in our DFT code (576 atoms): 29 s on one H200.", "dielectric-dependent r²SCAN hybrid single point of the defect in the perfect supercell, with a search for lower electronic states, in our DFT code (576 atoms): 40 s on one H100.", "dielectric-dependent r²SCAN hybrid single point of the host alone in the perfect supercell, with a search for lower electronic states, in our DFT code (576 atoms): 36 s on one H200."]}